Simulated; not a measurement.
{"material": "TiAl₂ on ZnO(10-10)", "family": "contacts to zinc oxide and gallium oxide", "design": {"semiconductor": "ZnO", "face": "(10-10)", "contact": "TiAl2"}, "name": "TiAl₂ on ZnO(10-10)", "semiconductor": "ZnO", "semiconductor_face": "(10-10)", "contact": "TiAl2", "contact_structure": "relaxed from COD 1528043", "contact_space_group": "Cmmm", "spin": "none, so any magnetic order is left out", "terminating_element": null, "segregated_element": null, "method": "Periodic cells of alternating semiconductor and contact, each with two interfaces and its own orientation of the contact, which takes the strain. The learned potential PET-MAD chose each cell's endings and arrangement. Our DFT code then relaxed all but the semiconductor's middle in r²SCAN (PAW, 480 eV). A barrier joins r²SCAN's Fermi level to the bulk's HSE06 band edges through the electrostatic potential in that middle, with spin–orbit coupling in the valence edge. It and the interface energy are means of the cell's two interfaces. The interface energy is against the bulk semiconductor and the strained contact, whose strain energy is the learned potential's, at the chemical potentials given, which are in the middle of any range that is left free, and against the pure element for any added atoms. That with no reservoir has each cell at the potentials that favour it least, of those that the two crystals allow. A relaxation has settled once its forces are under 0.12 eV/Å and the next step promises under 0.03 eV, or once they are under 0.35 eV/Å and two steps have gained under 0.03 eV.", "check_against_measurements": {"summary": "This method failed its comparison with measurements on such contacts. Against published electron barriers of 28 contacts on ZnO and β-Ga₂O₃, it was 0.57 eV off (root mean square), and 0.28 eV too low on average. The difference between two contacts was 0.75 eV off, which is worse than the 0.25 eV of predicting none, as it makes barriers vary with the metal far more than measured ones do. Compounds and interface energies are unchecked. That comparison came before the search was made to favour stoichiometric faces, and a rerun of most of its cases was still worse than predicting none. The calculated gaps of ZnO and β-Ga₂O₃ are only 2.50 and 4.19 eV, against a measured 3.35 (as quoted in Allen's thesis, University of Canterbury, 2008) and 4.88 (as quoted by Mock et al., Physical Review B 96, 245205, 2017), so hole barriers are probably too low. So these values are this method's, and aren't known to be a real contact's.", "properties": {}}, "notes": ["every interface is clean and at 0 K; the search lets the outer 3 to 4 Å of each crystal mix, which for a reactive metal can take up most or all of the contact, as that may be only 11 Å thick", "the search is short and can miss the lowest arrangement, and the barriers have no image lowering or band bending", "the k-mesh is shifted to leave out the zone's centre, so states at a band's very edge aren't sampled; a negative barrier means that the Fermi level lies in the band, and its size is rough", "VASP supplied the band edges' small steps from the k-mesh to the true extrema, and the spin–orbit shift", "in choosing the cells, any more or less O than a stoichiometric face has was priced at whichever end of the semiconductor's range of chemical potentials favours it least"], "caution": "Some of these results are doubtful; see the notes after them.", "electron_barrier_eV": -0.38, "hole_barrier_eV": 2.88, "hse06_band_gap_eV": 2.5, "interface_energy_J_per_m2": -0.53, "interface_energy_with_no_reservoir_J_per_m2": 0.49, "values_are": "means over the cells", "cells_without_a_result": 0, "barrier_standard_error_eV": 0.19, "barrier_standard_error_is": "from the 0.27 eV by which such a contact's cells usually scatter", "chemical_potentials_against_the_elements_eV": {"Zn": -1.64, "O": -1.64, "Ti": -0.71, "Al": -0.36}, "cells": [{"contact_face": "(111)", "contact_strains_percent": [3.7, -5.8], "area_angstrom2": 67.7, "formula": "Al41O65Ti19Zn60", "electron_barrier_eV": -0.31, "hole_barrier_eV": 2.81, "interface_energy_J_per_m2": -0.85, "rough_electron_barriers_at_the_semiconductors_upper_and_lower_faces_from_the_field_in_its_middle_eV": [-0.37, -0.26], "k_mesh": [4, 4, 1], "largest_force_eV_per_angstrom": 0.048, "relaxation_settled": true, "thickest_mixed_layer_angstrom": 2.3, "contact_atoms": 60, "contact_atoms_over_3.6_angstrom_from_the_semiconductors": 31, "structure_from_the_learned_potential": {"lattice_angstrom": [[-6.478, 0.0, 0.0], [-3.239, -10.451, 0.0], [3.072, 4.742, 36.06]], "species": ["Al", "Ti", "Al", "Ti", "Ti", "Al", "Ti", "Al", "Al", "Al", "Al", "O", "Zn", "Al", "O", "Al", "O", "Zn", "O", "Al", "O", "Zn", "O", "O", "Zn", "O", "O", "Zn", "Zn", "Zn", "O", "Zn", "O", "O", "Zn", "Zn", "O", "O", "O", "O", "O", "Zn", "Zn", "Zn", "Zn", "Zn", "O", "Zn", "O", "Zn", "O", "Zn", "O", "Zn", "O", "Zn", "O", "Zn", "O", "Zn", "O", "Zn", "O", "Zn", "O", "Zn", "O", "Zn", "O", "Zn", "O", "Zn", "O", "Zn", "O", "Zn", "O", "Zn", "O", "Zn", "O", "Zn", "O", "Zn", "O", "Zn", "O", "Zn", "O", "Zn", "O", "Zn", "O", "Zn", "O", "Zn", "O", "Zn", "O", "Zn", "O", "Zn", "O", "Zn", "O", "Zn", "O", "Zn", "O", "Zn", "Zn", "Zn", "Zn", "O", "O", "O", "O", "O", "Zn", "Zn", "Zn", "O", "O", "Zn", "O", "Zn", "O", "Zn", "O", "Zn", "O", "Zn", "O", "O", "O", "O", "Al", "Al", "O", "Al", "Ti", "Ti", "Ti", "Zn", "Zn", "Al", "Al", "Al", "Al", "Al", "Al", "Ti", "Ti", "Al", "Al", "Ti", "Ti", "Al", "Al", "Al", "Al", "Al", "Al", "Ti", "Ti", "Ti", "Ti", "Al", "Al", "Al", "Al", "Al", "Al", "Al", "Al", "Ti", "Ti", "Ti", "Ti", "Al", "Al", "Al", "Al", "Al", "Al"], "cartesian_positions_angstrom": [[-5.472, -8.15, -14.035], [-4.83, -5.518, -13.971], [-3.881, -2.94, -13.917], [-3.214, -0.31, -13.887], [-1.97, -4.726, -13.39], [-2.91, -7.245, -13.184], [-3.675, -9.97, -13.102], [-1.389, -2.073, -12.916], [-6.026, -3.762, -12.171], [-6.972, -6.574, -12.108], [-5.088, -1.238, -12.06], [-5.522, -5.424, -11.669], [-4.581, -8.29, -11.527], [-8.512, -9.24, -11.04], [-7.386, -7.832, -10.882], [-2.106, -0.35, -10.832], [-5.245, -2.645, -10.819], [-2.206, -4.813, -10.911], [-1.884, -2.031, -10.255], [-5.041, -5.436, -9.948], [-4.817, -7.187, -9.873], [-3.554, -2.667, -9.46], [-5.915, -9.967, -9.379], [-3.525, -4.692, -9.394], [-6.765, -2.761, -9.389], [-8.93, -9.517, -9.312], [-6.457, -4.722, -9.211], [-6.493, -8.134, -9.156], [-3.372, -7.951, -8.911], [-6.327, -0.028, -7.595], [-6.524, -1.986, -7.619], [-3.124, -0.111, -7.547], [-3.356, -2.084, -7.605], [-6.51, -7.301, -7.427], [-3.276, -5.177, -7.381], [-6.554, -5.312, -7.345], [-3.226, -7.143, -7.238], [-4.732, -9.878, -6.615], [-7.971, -9.908, -6.569], [-1.663, -4.555, -6.53], [-4.922, -4.604, -6.519], [-1.675, -2.572, -6.594], [-4.951, -2.623, -6.555], [-4.894, -7.917, -6.438], [-8.084, -7.948, -6.423], [-1.622, -5.208, -4.638], [-8.091, -7.187, -4.647], [-4.857, -5.217, -4.631], [-4.865, -7.197, -4.651], [-8.092, -10.468, -4.653], [-4.867, -1.994, -4.711], [-4.85, -10.45, -4.674], [-1.627, -1.98, -4.731], [-3.239, -7.831, -3.74], [-3.239, -9.811, -3.74], [-6.478, -7.831, -3.74], [-6.478, -9.811, -3.74], [-6.478, -2.605, -3.74], [-6.478, -4.585, -3.74], [-3.239, -2.605, -3.74], [-3.239, -4.585, -3.74], [-6.478, -5.218, -1.87], [-6.478, -7.198, -1.87], [-3.239, -5.218, -1.87], [-3.239, -7.198, -1.87], [-6.478, -10.444, -1.87], [-3.239, -1.973, -1.87], [-3.239, -10.444, -1.87], [-6.478, -1.973, -1.87], [-8.097, -7.831, -0.935], [-8.097, -9.811, -0.935], [-4.858, -7.831, -0.935], [-4.858, -9.811, -0.935], [-4.858, -2.605, -0.935], [-4.858, -4.585, -0.935], [-1.619, -2.605, -0.935], [-1.619, -4.585, -0.935], [-4.858, -5.218, 0.935], [-4.858, -7.198, 0.935], [-1.619, -5.218, 0.935], [-8.097, -7.198, 0.935], [-4.858, -10.444, 0.935], [-1.619, -1.973, 0.935], [-8.097, -10.444, 0.935], [-4.858, -1.973, 0.935], [-6.478, -7.831, 1.87], [-6.478, -9.811, 1.87], [-3.239, -7.831, 1.87], [-3.239, -9.811, 1.87], [-3.239, -2.605, 1.87], [-3.239, -4.585, 1.87], [-6.478, -2.605, 1.87], [-6.478, -4.585, 1.87], [-3.239, -5.218, 3.74], [-3.239, -7.198, 3.74], [-6.478, -5.218, 3.74], [-6.478, -7.198, 3.74], [-3.239, -10.444, 3.74], [-6.478, -1.973, 3.74], [-6.478, -10.444, 3.74], [-3.239, -1.973, 3.74], [-4.86, -7.846, 4.63], [-4.857, -9.819, 4.694], [-8.095, -7.837, 4.631], [-8.098, -9.813, 4.698], [-1.617, -2.616, 4.637], [-1.611, -4.595, 4.688], [-4.861, -2.609, 4.635], [-4.866, -4.587, 4.673], [-4.907, -5.258, 6.486], [-1.616, -0.055, 6.516], [-8.043, -5.232, 6.518], [-4.864, -0.026, 6.528], [-4.888, -2.0, 6.549], [-1.605, -2.029, 6.557], [-8.086, -7.218, 6.561], [-4.864, -7.236, 6.563], [-3.256, -4.593, 7.328], [-3.228, -7.965, 7.331], [-3.26, -2.624, 7.382], [-6.484, -7.9, 7.404], [-6.464, -9.856, 7.465], [-3.255, -9.91, 7.506], [-6.468, -2.652, 7.474], [-6.449, -4.642, 7.571], [-3.243, -5.26, 9.094], [-3.243, -7.26, 9.292], [-6.529, -10.405, 9.344], [-3.207, -1.968, 9.328], [-6.42, -0.023, 9.41], [-6.563, -2.039, 9.434], [-6.444, -5.104, 9.488], [-6.476, -7.187, 9.504], [-8.09, -9.476, 9.974], [-1.742, -4.38, 9.994], [-4.884, -9.542, 10.13], [-1.656, -2.588, 10.142], [-4.843, -7.726, 10.171], [-4.656, -4.442, 10.273], [-8.144, -7.746, 10.301], [-4.625, -2.659, 10.802], [-2.963, -4.546, 11.926], [-4.665, -9.786, 12.116], [-3.87, -7.22, 12.338], [-2.361, -1.982, 12.368], [-7.734, -6.412, 12.828], [-6.15, -1.17, 12.837], [-6.891, -3.762, 12.873], [-8.533, -9.024, 12.908], [-5.076, -5.581, 13.819], [-3.469, -0.338, 13.823], [-4.45, -2.958, 13.849], [-6.027, -8.185, 13.946], [-2.544, -4.725, 14.743], [-4.169, -9.953, 14.822], [-3.202, -7.356, 14.869], [-1.568, -2.122, 14.859], [-6.332, -3.93, 15.651], [-7.952, -9.145, 15.693], [-5.511, -1.307, 15.628], [-7.147, -6.535, 15.662], [-3.639, -3.127, 16.566], [-5.26, -8.346, 16.631], [-3.02, -0.471, 16.632], [-4.644, -5.698, 16.646], [-3.358, -10.145, 17.469], [-1.746, -4.912, 17.474], [-1.124, -2.275, 17.531], [-2.753, -7.492, 17.567], [-4.907, -1.476, 18.397], [-6.547, -6.691, 18.45], [-7.339, -9.3, 18.433], [-5.716, -4.096, 18.442], [-2.205, -0.663, 19.313], [-3.825, -5.897, 19.376], [-4.838, -8.454, 19.36], [-3.213, -3.261, 19.314], [-8.43, -7.708, 20.295], [-6.793, -2.463, 20.2], [-9.456, -10.263, 20.182], [-7.814, -5.048, 20.266], [-6.666, -9.452, 21.149], [-5.104, -4.258, 21.222], [-5.896, -6.858, 21.24], [-4.232, -1.662, 21.122]]}, "structure_relaxed_in_r2scan": {"lattice_angstrom": [[-6.478, 0.0, 0.0], [-3.239, -10.451, 0.0], [3.141, 4.75, 36.084]], "species": ["Al", "Ti", "Al", "Ti", "Ti", "Al", "Ti", "Al", "Al", "Al", "Al", "O", "Zn", "Al", "O", "Al", "O", "Zn", "O", "Al", "O", "Zn", "O", "O", "Zn", "O", "O", "Zn", "Zn", "Zn", "O", "Zn", "O", "O", "Zn", "Zn", "O", "O", "O", "O", "O", "Zn", "Zn", "Zn", "Zn", "Zn", "O", "Zn", "O", "Zn", "O", "Zn", "O", "Zn", "O", "Zn", "O", "Zn", "O", "Zn", "O", "Zn", "O", "Zn", "O", "Zn", "O", "Zn", "O", "Zn", "O", "Zn", "O", "Zn", "O", "Zn", "O", "Zn", "O", "Zn", "O", "Zn", "O", "Zn", "O", "Zn", "O", "Zn", "O", "Zn", "O", "Zn", "O", "Zn", "O", "Zn", "O", "Zn", "O", "Zn", "O", "Zn", "O", "Zn", "O", "Zn", "O", "Zn", "O", "Zn", "Zn", "Zn", "Zn", "O", "O", "O", "O", "O", "Zn", "Zn", "Zn", "O", "O", "Zn", "O", "Zn", "O", "Zn", "O", "Zn", "O", "Zn", "O", "O", "O", "O", "Al", "Al", "O", "Al", "Ti", "Ti", "Ti", "Zn", "Zn", "Al", "Al", "Al", "Al", "Al", "Al", "Ti", "Ti", "Al", "Al", "Ti", "Ti", "Al", "Al", "Al", "Al", "Al", "Al", "Ti", "Ti", "Ti", "Ti", "Al", "Al", "Al", "Al", "Al", "Al", "Al", "Al", "Ti", "Ti", "Ti", "Ti", "Al", "Al", "Al", "Al", "Al", "Al"], "cartesian_positions_angstrom": [[-5.486, -8.131, -14.043], [-4.853, -5.501, -13.97], [-3.88, -2.925, -13.933], [-3.234, -0.261, -13.871], [-1.992, -4.716, -13.351], [-2.943, -7.224, -13.18], [-3.691, -9.969, -13.1], [-1.404, -2.068, -12.989], [-6.007, -3.73, -12.186], [-6.975, -6.575, -12.12], [-5.076, -1.217, -12.036], [-5.545, -5.404, -11.682], [-4.627, -8.294, -11.539], [-8.546, -9.23, -11.035], [-7.409, -7.815, -10.883], [-2.081, -0.346, -10.86], [-5.228, -2.632, -10.806], [-2.046, -4.793, -10.812], [-1.881, -1.998, -10.209], [-5.028, -5.411, -9.981], [-4.831, -7.162, -9.876], [-3.552, -2.659, -9.481], [-5.932, -9.97, -9.408], [-3.502, -4.691, -9.406], [-6.747, -2.726, -9.403], [-8.896, -9.468, -9.278], [-6.457, -4.706, -9.23], [-6.506, -8.14, -9.172], [-3.383, -7.916, -8.937], [-6.312, -0.011, -7.616], [-6.51, -1.971, -7.616], [-3.124, -0.108, -7.583], [-3.353, -2.084, -7.602], [-6.512, -7.298, -7.436], [-3.274, -5.165, -7.401], [-6.555, -5.311, -7.373], [-3.224, -7.134, -7.24], [-4.727, -9.87, -6.627], [-7.96, -9.905, -6.562], [-1.658, -4.544, -6.538], [-4.924, -4.602, -6.524], [-1.666, -2.559, -6.608], [-4.944, -2.62, -6.558], [-4.893, -7.906, -6.448], [-8.082, -7.946, -6.43], [-1.622, -5.203, -4.655], [-8.092, -7.184, -4.642], [-4.858, -5.216, -4.645], [-4.866, -7.197, -4.647], [-8.091, -10.47, -4.664], [-4.867, -1.996, -4.701], [-4.849, -10.446, -4.697], [-1.627, -1.978, -4.728], [-3.239, -7.831, -3.74], [-3.239, -9.811, -3.74], [-6.478, -7.831, -3.74], [-6.478, -9.811, -3.74], [-6.478, -2.605, -3.74], [-6.478, -4.585, -3.74], [-3.239, -2.605, -3.74], [-3.239, -4.585, -3.74], [-6.478, -5.218, -1.87], [-6.478, -7.198, -1.87], [-3.239, -5.218, -1.87], [-3.239, -7.198, -1.87], [-6.478, -10.444, -1.87], [-3.239, -1.973, -1.87], [-3.239, -10.444, -1.87], [-6.478, -1.973, -1.87], [-8.097, -7.831, -0.935], [-8.097, -9.811, -0.935], [-4.858, -7.831, -0.935], [-4.858, -9.811, -0.935], [-4.858, -2.605, -0.935], [-4.858, -4.585, -0.935], [-1.619, -2.605, -0.935], [-1.619, -4.585, -0.935], [-4.858, -5.218, 0.935], [-4.858, -7.198, 0.935], [-1.619, -5.218, 0.935], [-8.097, -7.198, 0.935], [-4.858, -10.444, 0.935], [-1.619, -1.973, 0.935], [-8.097, -10.444, 0.935], [-4.858, -1.973, 0.935], [-6.478, -7.831, 1.87], [-6.478, -9.811, 1.87], [-3.239, -7.831, 1.87], [-3.239, -9.811, 1.87], [-3.239, -2.605, 1.87], [-3.239, -4.585, 1.87], [-6.478, -2.605, 1.87], [-6.478, -4.585, 1.87], [-3.239, -5.218, 3.74], [-3.239, -7.198, 3.74], [-6.478, -5.218, 3.74], [-6.478, -7.198, 3.74], [-3.239, -10.444, 3.74], [-6.478, -1.973, 3.74], [-6.478, -10.444, 3.74], [-3.239, -1.973, 3.74], [-4.862, -7.843, 4.651], [-4.857, -9.817, 4.675], [-8.093, -7.832, 4.653], [-8.099, -9.81, 4.682], [-1.618, -2.616, 4.653], [-1.612, -4.596, 4.679], [-4.862, -2.606, 4.654], [-4.865, -4.585, 4.664], [-4.915, -5.246, 6.495], [-1.629, -0.046, 6.516], [-8.06, -5.219, 6.532], [-4.875, -0.011, 6.532], [-4.908, -1.989, 6.546], [-1.641, -2.022, 6.547], [-8.095, -7.208, 6.561], [-4.879, -7.227, 6.56], [-3.267, -4.585, 7.342], [-3.24, -7.948, 7.362], [-3.29, -2.613, 7.42], [-6.495, -7.865, 7.458], [-6.474, -9.829, 7.442], [-3.269, -9.896, 7.484], [-6.495, -2.635, 7.494], [-6.463, -4.631, 7.559], [-3.288, -5.253, 9.123], [-3.277, -7.249, 9.282], [-6.543, -10.386, 9.329], [-3.258, -1.938, 9.345], [-6.448, -0.023, 9.405], [-6.669, -2.001, 9.383], [-6.457, -5.073, 9.502], [-6.481, -7.167, 9.496], [-8.116, -9.454, 9.928], [-1.764, -4.357, 9.992], [-4.913, -9.53, 10.129], [-1.712, -2.555, 10.139], [-4.857, -7.722, 10.215], [-4.697, -4.432, 10.263], [-8.175, -7.738, 10.323], [-4.532, -2.668, 10.9], [-2.913, -4.508, 11.92], [-4.661, -9.802, 12.114], [-3.823, -7.247, 12.343], [-2.262, -1.989, 12.398], [-7.74, -6.448, 12.822], [-6.14, -1.186, 12.849], [-6.872, -3.8, 12.939], [-8.517, -9.04, 12.924], [-5.055, -5.611, 13.815], [-3.472, -0.376, 13.818], [-4.417, -2.969, 13.904], [-6.02, -8.211, 13.977], [-2.511, -4.747, 14.765], [-4.133, -9.969, 14.848], [-3.184, -7.386, 14.905], [-1.548, -2.147, 14.896], [-6.299, -3.948, 15.692], [-7.93, -9.156, 15.721], [-5.492, -1.313, 15.669], [-7.12, -6.546, 15.682], [-3.625, -3.148, 16.598], [-5.242, -8.364, 16.654], [-2.991, -0.495, 16.638], [-4.614, -5.728, 16.662], [-3.336, -10.144, 17.518], [-1.712, -4.911, 17.511], [-1.093, -2.28, 17.566], [-2.718, -7.502, 17.604], [-4.874, -1.478, 18.432], [-6.512, -6.698, 18.472], [-7.313, -9.31, 18.456], [-5.686, -4.104, 18.462], [-2.175, -0.664, 19.336], [-3.802, -5.898, 19.407], [-4.816, -8.468, 19.39], [-3.189, -3.264, 19.35], [-8.374, -7.688, 20.333], [-6.747, -2.453, 20.242], [-9.408, -10.252, 20.228], [-7.766, -5.04, 20.285], [-6.639, -9.447, 21.181], [-5.059, -4.234, 21.239], [-5.849, -6.848, 21.257], [-4.204, -1.643, 21.155]]}}, {"contact_face": "(001)", "contact_strains_percent": [2.5, -6.9], "area_angstrom2": 67.7, "formula": "Al42O71Ti19Zn67", "electron_barrier_eV": -0.45, "hole_barrier_eV": 2.94, "interface_energy_J_per_m2": -0.21, "k_mesh": [4, 4, 1], "largest_force_eV_per_angstrom": 0.083, "relaxation_settled": true, "thickest_mixed_layer_angstrom": 2.3, "contact_atoms": 61, "contact_atoms_over_3.6_angstrom_from_the_semiconductors": 35, "structure_from_the_learned_potential": {"lattice_angstrom": [[-6.478, 0.0, 0.0], [-3.239, -10.451, 0.0], [0.91, -3.333, 38.546]], "species": ["Ti", "Al", "Ti", "Ti", "Ti", "Ti", "Al", "Al", "Ti", "Al", "Al", "O", "Al", "Al", "Al", "Al", "Al", "Al", "O", "O", "O", "O", "Zn", "O", "Zn", "Zn", "Al", "Zn", "Zn", "Zn", "O", "O", "Zn", "O", "O", "Zn", "O", "O", "O", "Zn", "O", "Zn", "Zn", "Zn", "Zn", "O", "Zn", "O", "Zn", "O", "O", "Zn", "O", "O", "O", "O", "Zn", "Zn", "Zn", "Zn", "Zn", "O", "Zn", "O", "Zn", "O", "Zn", "O", "Zn", "O", "Zn", "O", "Zn", "O", "Zn", "O", "Zn", "O", "Zn", "O", "Zn", "O", "Zn", "O", "Zn", "O", "Zn", "O", "Zn", "O", "Zn", "O", "Zn", "O", "Zn", "O", "Zn", "O", "Zn", "O", "Zn", "O", "Zn", "O", "Zn", "O", "Zn", "O", "Zn", "O", "Zn", "O", "Zn", "O", "Zn", "O", "Zn", "O", "Zn", "O", "Zn", "O", "Zn", "O", "Zn", "Zn", "Zn", "Zn", "O", "O", "O", "O", "Zn", "Zn", "O", "Zn", "O", "O", "O", "Zn", "O", "Zn", "O", "Zn", "Zn", "Zn", "O", "O", "O", "Ti", "Al", "O", "O", "Zn", "O", "Zn", "O", "Al", "Al", "Al", "Zn", "Al", "Al", "Ti", "Ti", "Al", "Al", "Al", "Ti", "Ti", "Ti", "Ti", "Al", "Al", "Al", "Al", "Al", "Al", "Al", "Al", "Al", "Ti", "Ti", "Ti", "Ti", "Ti", "Ti", "Al", "Al", "Al", "Al", "Al", "Al", "Al", "Al", "Al", "Al", "Al", "Al"], "cartesian_positions_angstrom": [[-2.203, -3.687, -16.35], [-0.844, -1.453, -16.232], [-4.868, -2.55, -16.247], [-7.656, -7.229, -16.2], [-9.264, -9.601, -16.189], [-3.748, -6.092, -16.183], [-6.162, -4.91, -16.132], [-5.196, -8.358, -15.949], [-3.23, -0.223, -16.0], [-3.096, -7.862, -14.232], [-6.635, -3.123, -14.208], [-6.665, -5.088, -14.198], [-2.022, -5.259, -14.153], [-2.968, -2.382, -14.127], [-5.165, -0.56, -14.077], [-1.226, -0.001, -14.035], [-5.389, -6.228, -13.616], [-6.574, -9.288, -13.281], [-6.408, -7.555, -12.874], [-7.883, -10.172, -12.445], [-5.046, -9.854, -12.332], [-2.029, -5.284, -12.321], [-5.104, -2.446, -12.258], [-4.856, -5.327, -12.175], [-1.316, -2.321, -12.16], [-8.318, -7.351, -12.074], [-3.442, -4.3, -11.928], [-4.248, -8.034, -11.919], [-4.867, 0.01, -10.478], [-1.641, 0.0, -10.338], [-4.935, -1.959, -10.339], [-1.609, -1.971, -10.295], [-5.066, -5.536, -10.193], [-4.801, -7.446, -10.138], [-8.041, -7.237, -10.138], [-8.076, -5.3, -10.101], [-3.341, -4.443, -10.081], [-3.22, -9.896, -9.443], [-6.517, -9.944, -9.408], [-3.3, -2.532, -9.426], [-6.491, -4.611, -9.306], [-6.474, -2.61, -9.342], [-6.465, -8.001, -9.257], [-3.149, -7.952, -9.205], [-6.472, -0.051, -7.516], [-3.249, -2.073, -7.546], [-3.25, -0.082, -7.496], [-6.484, -2.024, -7.491], [-6.483, -5.288, -7.408], [-6.464, -7.255, -7.449], [-3.221, -7.254, -7.404], [-3.25, -5.358, -7.127], [-4.863, -9.889, -6.589], [-8.097, -9.881, -6.576], [-1.612, -4.602, -6.542], [-4.88, -4.603, -6.536], [-1.628, -2.608, -6.544], [-4.866, -2.611, -6.537], [-4.872, -7.928, -6.495], [-8.053, -7.922, -6.481], [-1.612, -5.225, -4.61], [-8.096, -7.197, -4.681], [-4.867, -5.232, -4.605], [-4.856, -7.204, -4.689], [-8.099, -10.461, -4.647], [-4.857, -1.989, -4.695], [-4.857, -10.46, -4.654], [-1.622, -1.989, -4.699], [-3.239, -7.831, -3.74], [-3.239, -9.811, -3.74], [-6.478, -7.831, -3.74], [-6.478, -9.811, -3.74], [-6.478, -2.605, -3.74], [-6.478, -4.585, -3.74], [-3.239, -2.605, -3.74], [-3.239, -4.585, -3.74], [-6.478, -5.218, -1.87], [-6.478, -7.198, -1.87], [-3.239, -5.218, -1.87], [-3.239, -7.198, -1.87], [-6.478, -10.444, -1.87], [-3.239, -1.973, -1.87], [-3.239, -10.444, -1.87], [-6.478, -1.973, -1.87], [-8.097, -7.831, -0.935], [-8.097, -9.811, -0.935], [-4.858, -7.831, -0.935], [-4.858, -9.811, -0.935], [-4.858, -2.605, -0.935], [-4.858, -4.585, -0.935], [-1.619, -2.605, -0.935], [-1.619, -4.585, -0.935], [-4.858, -5.218, 0.935], [-4.858, -7.198, 0.935], [-1.619, -5.218, 0.935], [-8.097, -7.198, 0.935], [-4.858, -10.444, 0.935], [-1.619, -1.973, 0.935], [-8.097, -10.444, 0.935], [-4.858, -1.973, 0.935], [-6.478, -7.831, 1.87], [-6.478, -9.811, 1.87], [-3.239, -7.831, 1.87], [-3.239, -9.811, 1.87], [-3.239, -2.605, 1.87], [-3.239, -4.585, 1.87], [-6.478, -2.605, 1.87], [-6.478, -4.585, 1.87], [-3.239, -5.218, 3.74], [-3.239, -7.198, 3.74], [-6.478, -5.218, 3.74], [-6.478, -7.198, 3.74], [-3.239, -10.444, 3.74], [-6.478, -1.973, 3.74], [-6.478, -10.444, 3.74], [-3.239, -1.973, 3.74], [-4.861, -7.839, 4.645], [-4.859, -9.822, 4.696], [-8.093, -7.843, 4.636], [-8.098, -9.826, 4.697], [-1.616, -2.617, 4.616], [-1.616, -4.591, 4.697], [-4.864, -2.614, 4.626], [-4.86, -4.589, 4.694], [-4.865, -5.291, 6.514], [-8.07, -5.282, 6.523], [-4.865, 0.003, 6.532], [-1.634, 0.013, 6.533], [-1.617, -1.972, 6.522], [-8.052, -7.249, 6.535], [-4.855, -7.261, 6.556], [-4.903, -1.984, 6.553], [-3.249, -2.706, 7.256], [-6.516, -2.68, 7.38], [-3.235, -4.647, 7.438], [-3.203, -7.857, 7.43], [-6.458, -4.626, 7.514], [-3.243, -9.866, 7.525], [-6.495, -9.836, 7.529], [-6.468, -7.832, 7.518], [-3.178, -2.156, 9.191], [-3.203, -5.264, 9.288], [-3.123, -7.2, 9.267], [-3.223, -0.002, 9.334], [-3.302, -10.419, 9.349], [-6.432, -5.19, 9.388], [-6.398, -7.17, 9.412], [-6.664, -2.138, 9.489], [-1.616, -4.468, 10.234], [-4.839, -2.34, 10.259], [-1.767, -2.682, 10.244], [-4.773, -4.378, 10.293], [-4.892, -9.9, 10.325], [-4.762, -7.723, 10.345], [-4.891, -0.252, 10.423], [-7.963, -7.489, 10.606], [-4.998, -2.599, 12.094], [-8.023, -9.881, 12.114], [-4.521, -4.461, 12.156], [-4.861, -9.929, 12.164], [-1.907, -5.229, 12.318], [-3.345, -7.621, 12.369], [-2.993, -1.883, 12.439], [-5.029, -2.422, 14.163], [-7.823, -7.116, 14.202], [-6.437, -4.795, 14.117], [-5.359, -8.162, 14.213], [-0.995, -1.313, 14.226], [-3.381, -0.044, 14.312], [-3.967, -5.882, 14.336], [-2.986, -9.444, 14.331], [-2.381, -3.588, 14.404], [-5.452, -0.692, 16.288], [-3.327, -7.643, 16.312], [-4.393, -4.122, 16.309], [-7.384, -8.818, 16.293], [-1.969, -5.378, 16.313], [-3.044, -1.839, 16.318], [-4.8, -9.974, 16.278], [-5.912, -6.463, 16.257], [-6.924, -3.038, 16.253], [-3.422, -0.084, 18.333], [-7.746, -7.048, 18.337], [-2.362, -3.548, 18.291], [-9.4, -9.436, 18.314], [-4.014, -5.928, 18.317], [-5.085, -2.448, 18.34], [-1.016, -1.272, 18.33], [-5.33, -8.242, 18.321], [-6.43, -4.736, 18.334], [-5.459, -0.678, 20.353], [-3.284, -7.642, 20.326], [-4.408, -4.142, 20.327], [-7.348, -8.852, 20.321], [-1.987, -5.278, 20.329], [-3.051, -1.891, 20.388], [-4.782, -10.008, 20.402], [-5.853, -6.512, 20.329], [-6.998, -2.958, 20.401]]}, "structure_relaxed_in_r2scan": {"lattice_angstrom": [[-6.478, 0.0, 0.0], [-3.239, -10.451, 0.0], [0.893, -3.36, 38.588]], "species": ["Ti", "Al", "Ti", "Ti", "Ti", "Ti", "Al", "Al", "Ti", "Al", "Al", "O", "Al", "Al", "Al", "Al", "Al", "Al", "O", "O", "O", "O", "Zn", "O", "Zn", "Zn", "Al", "Zn", "Zn", "Zn", "O", "O", "Zn", "O", "O", "Zn", "O", "O", "O", "Zn", "O", "Zn", "Zn", "Zn", "Zn", "O", "Zn", "O", "Zn", "O", "O", "Zn", "O", "O", "O", "O", "Zn", "Zn", "Zn", "Zn", "Zn", "O", "Zn", "O", "Zn", "O", "Zn", "O", "Zn", "O", "Zn", "O", "Zn", "O", "Zn", "O", "Zn", "O", "Zn", "O", "Zn", "O", "Zn", "O", "Zn", "O", "Zn", "O", "Zn", "O", "Zn", "O", "Zn", "O", "Zn", "O", "Zn", "O", "Zn", "O", "Zn", "O", "Zn", "O", "Zn", "O", "Zn", "O", "Zn", "O", "Zn", "O", "Zn", "O", "Zn", "O", "Zn", "O", "Zn", "O", "Zn", "O", "Zn", "O", "Zn", "Zn", "Zn", "Zn", "O", "O", "O", "O", "Zn", "Zn", "O", "Zn", "O", "O", "O", "Zn", "O", "Zn", "O", "Zn", "Zn", "Zn", "O", "O", "O", "Ti", "Al", "O", "O", "Zn", "O", "Zn", "O", "Al", "Al", "Al", "Zn", "Al", "Al", "Ti", "Ti", "Al", "Al", "Al", "Ti", "Ti", "Ti", "Ti", "Al", "Al", "Al", "Al", "Al", "Al", "Al", "Al", "Al", "Ti", "Ti", "Ti", "Ti", "Ti", "Ti", "Al", "Al", "Al", "Al", "Al", "Al", "Al", "Al", "Al", "Al", "Al", "Al"], "cartesian_positions_angstrom": [[-2.194, -3.663, -16.372], [-0.822, -1.419, -16.238], [-4.866, -2.529, -16.217], [-7.661, -7.245, -16.162], [-9.246, -9.559, -16.211], [-3.719, -6.064, -16.173], [-6.163, -4.914, -16.156], [-5.181, -8.335, -15.947], [-3.205, -0.201, -16.001], [-3.098, -7.844, -14.229], [-6.598, -3.124, -14.154], [-6.63, -5.103, -14.243], [-2.002, -5.268, -14.163], [-2.956, -2.392, -14.113], [-5.172, -0.555, -14.096], [-1.248, -0.095, -13.955], [-5.4, -6.262, -13.601], [-6.591, -9.275, -13.316], [-6.412, -7.564, -12.817], [-7.876, -10.222, -12.483], [-5.08, -9.831, -12.327], [-2.011, -5.254, -12.333], [-5.234, -2.521, -12.168], [-4.831, -5.376, -12.175], [-1.344, -2.331, -12.17], [-8.318, -7.329, -12.108], [-3.454, -4.294, -11.961], [-4.25, -8.028, -11.942], [-4.865, 0.019, -10.516], [-1.647, 0.015, -10.371], [-4.926, -1.936, -10.319], [-1.61, -1.952, -10.293], [-5.064, -5.531, -10.202], [-4.793, -7.44, -10.146], [-8.052, -7.22, -10.162], [-8.071, -5.281, -10.139], [-3.341, -4.424, -10.116], [-3.218, -9.886, -9.468], [-6.524, -9.925, -9.429], [-3.291, -2.528, -9.427], [-6.493, -4.607, -9.311], [-6.48, -2.602, -9.346], [-6.47, -7.984, -9.284], [-3.145, -7.943, -9.214], [-6.471, -0.042, -7.544], [-3.249, -2.062, -7.54], [-3.252, -0.072, -7.522], [-6.484, -2.013, -7.488], [-6.483, -5.286, -7.423], [-6.467, -7.253, -7.458], [-3.22, -7.246, -7.406], [-3.248, -5.342, -7.177], [-4.863, -9.884, -6.599], [-8.098, -9.876, -6.581], [-1.616, -4.597, -6.543], [-4.877, -4.6, -6.538], [-1.628, -2.604, -6.546], [-4.866, -2.608, -6.541], [-4.872, -7.919, -6.506], [-8.056, -7.912, -6.489], [-1.611, -5.223, -4.629], [-8.095, -7.197, -4.672], [-4.867, -5.23, -4.626], [-4.857, -7.205, -4.682], [-8.098, -10.456, -4.667], [-4.857, -1.985, -4.685], [-4.857, -10.454, -4.675], [-1.622, -1.984, -4.688], [-3.239, -7.831, -3.74], [-3.239, -9.811, -3.74], [-6.478, -7.831, -3.74], [-6.478, -9.811, -3.74], [-6.478, -2.605, -3.74], [-6.478, -4.585, -3.74], [-3.239, -2.605, -3.74], [-3.239, -4.585, -3.74], [-6.478, -5.218, -1.87], [-6.478, -7.198, -1.87], [-3.239, -5.218, -1.87], [-3.239, -7.198, -1.87], [-6.478, -10.444, -1.87], [-3.239, -1.973, -1.87], [-3.239, -10.444, -1.87], [-6.478, -1.973, -1.87], [-8.097, -7.831, -0.935], [-8.097, -9.811, -0.935], [-4.858, -7.831, -0.935], [-4.858, -9.811, -0.935], [-4.858, -2.605, -0.935], [-4.858, -4.585, -0.935], [-1.619, -2.605, -0.935], [-1.619, -4.585, -0.935], [-4.858, -5.218, 0.935], [-4.858, -7.198, 0.935], [-1.619, -5.218, 0.935], [-8.097, -7.198, 0.935], [-4.858, -10.444, 0.935], [-1.619, -1.973, 0.935], [-8.097, -10.444, 0.935], [-4.858, -1.973, 0.935], [-6.478, -7.831, 1.87], [-6.478, -9.811, 1.87], [-3.239, -7.831, 1.87], [-3.239, -9.811, 1.87], [-3.239, -2.605, 1.87], [-3.239, -4.585, 1.87], [-6.478, -2.605, 1.87], [-6.478, -4.585, 1.87], [-3.239, -5.218, 3.74], [-3.239, -7.198, 3.74], [-6.478, -5.218, 3.74], [-6.478, -7.198, 3.74], [-3.239, -10.444, 3.74], [-6.478, -1.973, 3.74], [-6.478, -10.444, 3.74], [-3.239, -1.973, 3.74], [-4.861, -7.839, 4.657], [-4.86, -9.821, 4.693], [-8.093, -7.842, 4.646], [-8.098, -9.825, 4.692], [-1.614, -2.617, 4.628], [-1.616, -4.591, 4.691], [-4.866, -2.611, 4.642], [-4.86, -4.588, 4.686], [-4.87, -5.296, 6.511], [-8.066, -5.285, 6.524], [-4.869, 0.005, 6.537], [-1.636, 0.016, 6.541], [-1.614, -1.971, 6.523], [-8.053, -7.251, 6.536], [-4.856, -7.265, 6.562], [-4.912, -1.981, 6.56], [-3.252, -2.717, 7.242], [-6.521, -2.666, 7.423], [-3.238, -4.655, 7.426], [-3.202, -7.86, 7.458], [-6.456, -4.618, 7.507], [-3.245, -9.869, 7.537], [-6.501, -9.838, 7.54], [-6.472, -7.834, 7.538], [-3.166, -2.164, 9.165], [-3.217, -5.268, 9.279], [-3.101, -7.201, 9.284], [-3.224, -0.012, 9.344], [-3.316, -10.435, 9.365], [-6.418, -5.181, 9.386], [-6.404, -7.158, 9.42], [-6.67, -2.118, 9.51], [-1.615, -4.475, 10.195], [-4.79, -2.314, 10.266], [-1.769, -2.699, 10.244], [-4.773, -4.393, 10.302], [-4.904, -9.916, 10.333], [-4.768, -7.704, 10.371], [-4.899, -0.213, 10.443], [-7.96, -7.388, 10.638], [-4.968, -2.624, 12.095], [-8.018, -9.933, 12.157], [-4.552, -4.487, 12.149], [-4.898, -9.848, 12.168], [-1.95, -5.189, 12.316], [-3.372, -7.601, 12.368], [-2.946, -1.894, 12.435], [-5.013, -2.428, 14.132], [-7.819, -7.133, 14.151], [-6.444, -4.805, 14.082], [-5.352, -8.144, 14.244], [-0.976, -1.314, 14.229], [-3.361, -0.051, 14.312], [-3.948, -5.874, 14.326], [-2.976, -9.425, 14.335], [-2.385, -3.594, 14.419], [-5.433, -0.699, 16.281], [-3.32, -7.638, 16.322], [-4.368, -4.109, 16.312], [-7.392, -8.808, 16.293], [-1.972, -5.393, 16.315], [-3.043, -1.839, 16.315], [-4.794, -9.971, 16.296], [-5.908, -6.446, 16.261], [-6.917, -3.055, 16.251], [-3.421, -0.089, 18.326], [-7.748, -7.045, 18.378], [-2.359, -3.545, 18.281], [-9.397, -9.443, 18.309], [-4.016, -5.926, 18.331], [-5.095, -2.445, 18.357], [-1.017, -1.272, 18.328], [-5.33, -8.245, 18.344], [-6.431, -4.736, 18.353], [-5.451, -0.672, 20.373], [-3.284, -7.648, 20.359], [-4.403, -4.148, 20.358], [-7.344, -8.863, 20.355], [-2.004, -5.275, 20.357], [-3.064, -1.896, 20.406], [-4.774, -10.019, 20.424], [-5.851, -6.512, 20.356], [-7.006, -2.957, 20.413]]}}], "notes_on_the_results": {"notes": ["in cells 1 and 2 one or more of the contact's atoms have at least four O neighbours, as in their oxide, which the mixed layer's thickness can miss; the barrier is that of this reacted interface", "at electron barriers under 0.37 eV the Fermi level is inside r²SCAN's own conduction band, whose electrons may hold the barrier up", "in all of its cells the two crystals have mixed, so the interface isn't abrupt: the barrier there is that of the mixed layer found, and not of the contact's own crystal and face, and the interface energy includes the heat of that reaction, as far as this thin cell and short search let it go", "the search could add or remove atoms at the chemical potentials given, as if from a reservoir, and the interface energy includes what that gained; had the two crystals been their only source, with pure elements left over, the same cells would give 0.49 J/m², or less if those elements reacted in turn"]}, "run_times": ["structure search with the learned potential PET-MAD, 2 runs (185 to 199 atoms): 834 to 1,697 s each on 16 vCPUs (AMD EPYC).", "r²SCAN relaxation in our DFT code, 2 runs (185 to 199 atoms): 269 to 506 s each on 16 vCPUs (AMD EPYC, Intel Xeon).", "r²SCAN single point in our DFT code (185 atoms): 1,699 s on 16 vCPUs (AMD EPYC).", "r²SCAN single point in our DFT code (199 atoms): 283 s on 16 vCPUs (AMD EPYC)."]}